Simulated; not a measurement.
{"formula": "EuAg2Zn3", "space_group": "P6/mmm", "property": "magnetic ground state among collinear orders", "method": {"name": "r²SCAN", "program": "dft", "known_error": "On compounds whose moments are Eu's in our tests, it told rightly whether a magnet has a net moment or is an antiferromagnet in 40 of 65, gave a net moment to 25 of the 51 antiferromagnets, and gave moments to all 6 that have no magnetic order. Its competing phases and elements may have used any of our builds. Put on one zero, their energies agreed within 0.13 meV per atom in nine of ten, but about one magnetic run in fifty ended in another state."}, "notes": ["The moments are spins alone, and a site's is that within a sphere whose radius is about 0.4 of its atom's shortest bond.", "The polarisation is averaged over about 0.1 eV.", "Eu's filled 4f levels lie too high, and can add states of one spin at the Fermi level, so the polarisation may be far too large.", "r²SCAN puts Eu's filled 4f levels too high, which narrows the gap of a compound of divalent Eu or closes it, and its volume can be 5% too small.", "r²SCAN can choose the wrong magnetic order in a metal."], "caution": "Some of these results are doubtful; see the notes after them.", "structure": {"cell": {"a": 5.44, "c": 4.442}, "sites": [["Eu", "1a", 0, 0, 0], ["Ag", "2c", "1/3", "2/3", 0], ["Zn", "3g", 0.5, 0, 0.5]], "relaxed_in": "r²SCAN", "starting_structure": "a calculated one from the Open Quantum Materials Database"}, "values": {"magnetic_order": "ferromagnetic", "kind_of_order_is_decided_in_this_method": false, "net_moment_μB_per_formula_unit": 7.26, "magnetisation_T": 0.74, "site_moments_μB": {"Eu": 6.82}, "spin_polarisation_at_fermi_level_percent": 34, "list_of_orders": [{"order": "parallel spins", "energy_meV_per_magnetic_atom": 0}, {"order": "spins opposed in all of the Eu–Eu pairs at 4.46 Å and 2/3 at 5.43 Å", "energy_meV_per_magnetic_atom": 0.3}, {"order": "spins opposed in none of the Eu–Eu pairs at 4.46 Å and 2/3 at 5.43 Å", "energy_meV_per_magnetic_atom": 3.3}, {"order": "spins opposed in all of the Eu–Eu pairs at 4.46 Å and none at 5.43 Å", "energy_meV_per_magnetic_atom": 11.3}]}, "ground_state": {"method": "r²SCAN", "program": "dft", "energy_above_hull_meV_per_atom": 1}, "notes_on_the_results": {"notes": ["By their coarse meshes of k-points, the list's energies can be several meV off.", "The magnetic order is undecided, since the lowest states are too close to rank with confidence. One of them has opposed spins and no net moment, and the values are for another.", "This is the lowest state found from four collinear starts. The list's distances and energies, per Eu, are from rougher runs with fewer k-points, on the structure relaxed from parallel spins. With the full k-points, and relaxed only where that promised a gain, the best other state lies 3.1 meV per Eu higher."]}}